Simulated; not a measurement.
{"formula": "Cs2CeO3", "space_group": "Cmc2_1", "property": "spin–orbit splittings at the band edges", "method": {"name": "r²SCAN with spin–orbit coupling", "program": "dft", "known_error": "In our tests on 11 semiconductors with no atom heavier than tellurium, r²SCAN's split-off energies were typically 5% under the measured ones (in Carrier and Wei, arXiv:cond-mat/0403409), while its gaps are usually too narrow, and its spin splittings have had only one test against measurement (Sakano et al., arXiv:1205.3005)."}, "notes": ["The bands, and so the gap, were made self-consistent with spin–orbit coupling, with no atom moved.", "Coordinates of k are in the reciprocal axes of the conventional cell.", "The remaining notes are on the crystal's structure and ground state.", "The gap in r²SCAN is typically 20 to 30% too narrow, by our tests."], "caution": "The crystal's structure or ground state is in some doubt; see the notes after the results.", "values": {"r²SCAN_gap_without_the_coupling_eV": 2.58, "r²SCAN_gap_with_the_coupling_eV": 2.44, "valence_top_at": "near k = (0.02, 0.35, 0.21)", "conduction_bottom_at": "near k = (0.5, 0.43, 0.23)", "valence_spin_splitting_meV": 14, "conduction_spin_splitting_meV": 10}, "structure": {"cell": {"a": 11.564, "b": 7.685, "c": 6.499}, "sites": [["Cs", "8b", 0.1652, 0.1423, 0], ["Ce", "4a", 0, 0.408, 0.471], ["O", "4a", 0, 0.1473, 0.4188], ["O", "8b", 0.1205, 0.486, 0.7294]], "relaxed_in": "r²SCAN", "starting_structure": "a calculated one from the Materials Project"}, "ground_state": {"method": "r²SCAN", "program": "dft", "energy_above_hull_meV_per_atom": 0, "magnetic_order": "none"}, "notes_on_the_results": {"notes": ["Without the coupling, neither edge is a threefold level that lies clear of the other bands, so no split-off energy is given.", "Spins at the valence edge: the band's two branches lie 14 meV apart. The edge is a valley away from the k-points at which time reversal makes them meet, so it has no linear coefficient. Of such points the band comes nearest to the edge at the zone-boundary point k = (0.5, 0.5, 0), 38 meV lower, near which its branches part by 2αk, with α of 0.20 eV Å across [3 −1 0] and next to nothing along it.", "Spins at the conduction edge: the band's two branches lie 10 meV apart. The edge is a valley away from the k-points at which time reversal makes them meet, so it has no linear coefficient. Of such points the band comes nearest to the edge at the zone-boundary point k = (0.5, 0.5, 0), 11 meV higher, near which its branches part by 2αk, with α of 0.08 eV Å along [0 0 1], 0.05 roughly along [1 1 0], and next to nothing at right angles to both.", "The remaining notes are on the crystal's structure and ground state.", "Learned potentials relaxed some other structures of this formula and put them higher, and DFT didn't calculate them, so one may still be lower."]}, "run_times": {"this_property": ["r²SCAN+SOC single point with band energies (12 atoms, 36 k-points, with a search for the band edges over many further k-points): 27 s on 16 vCPUs (AMD EPYC)."]}}